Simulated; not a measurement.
{"formula": "YIr2GeSi", "space_group": "P4/nmm", "property": "Bader charges", "method": {"name": "r²SCAN, with Bader's analysis of the density", "program": "our DFT code", "known_error": "In our tests on over 100 crystals, our DFT code's and VASP's mean charges of an element differed by 0.01 e in the median, and by about 0.3 e at most, in perchlorates, where our DFT code's match a calculation with all the electrons."}, "notes": ["Sites are numbered by element in the order of the structure's list, and are given only where an element's atoms differ by 0.05 e or more.", "A Bader charge is not an oxidation state: in a salt it's usually smaller, and in an alloy it also counts how the atoms share the space.", "Our own script averages the atoms' charges, and gives any maximum of the density on a bond between two like atoms of a non-metal or metalloid to those atoms.", "Electrons between the atoms, as in an electride, count as an atom's unless the density has a maximum there.", "The values leave out spin–orbit coupling."], "structure": {"origin_choice": 2, "cell": {"a": 4.146, "c": 9.936}, "sites": [["Y", "2c", 0.25, 0.25, 0.2507], ["Ir", "2a", 0.75, 0.25, 0], ["Ir", "2c", 0.25, 0.25, 0.6378], ["Ge", "2b", 0.75, 0.25, 0.5], ["Si", "2c", 0.25, 0.25, 0.8725]], "relaxed_in": "r²SCAN", "starting_structure": "a calculated one from the Open Quantum Materials Database"}, "values": {"mean_charges_e": {"Y": 1.83, "Ir": -1.67, "Ge": 0.29, "Si": 1.22}, "charges_of_unlike_sites_e": {"Ir1": -1.51, "Ir2": -1.83}, "mean_basin_volumes_Å3": {"Y": 14.5, "Ir": 23.2, "Ge": 14.4, "Si": 10.1}}, "ground_state": {"method": "r²SCAN", "program": "our DFT code", "energy_above_hull_meV_per_atom": 0, "magnetic_order": "none"}, "run_times": {"this_property": ["Our DFT code, r²SCAN single point with Bader charges (10 atoms, 576 k-points): 62 s on 4 vCPUs (AMD EPYC)."]}}